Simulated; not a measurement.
{"formula": "BaCaSi", "space_group": "P4/nmm", "property": "Seebeck coefficient against doping and temperature", "of": {"carriers": "electrons"}, "method": {"name": "Boltzmann equation at a constant relaxation time, on HSE06's bands with spin–orbit coupling, as our own script fitted them to its levels and r²SCAN's", "program": "The DFT code and BoltzTraP2 26.3.1", "known_error": "In our tests on 16 doped crystals with gaps under 1 eV in r²SCAN, it missed 66 measured coefficients by 20 μV/K in the median, and nine in ten by under 70."}, "notes": ["BoltzTraP2 interpolated the bands from 126 k-points that symmetry leaves distinct, and misses further points near the edges by about 2 meV.", "The undoped values hang on the gap, and the coefficient above all on the assumption that electrons and holes have the same relaxation time. At 300 K they hold only for a perfect crystal, since a real one's defects can outnumber so few carriers.", "Each mass is that of one parabolic band with as many electrons and the same conductivity or Seebeck coefficient. Those are of the electrons alone, and count the undoped crystal's own among them.", "The values without an axis are for grains of all orientations side by side.", "While one sign of carrier conducts, the coefficient depends on how the relaxation time changes with energy, and not on its length. The second set of values has scattering in proportion to the density of states, which in doped crystals missed measurements by more, nearly always falling short, and sometimes had the wrong sign.", "The highest power factor is sought among the dopings of 10¹⁷ to 10²¹ per cm³ that give the coefficient the carriers' own sign, and leave the Fermi level within 0.5 eV of the gap.", "Doping only moves the Fermi level in the static crystal's bands, which is crude at 10²¹ per cm³. Phonon drag and polarons are left out, and whether the crystal can be so doped or so heated isn't calculated."], "caution": "Some of these results are doubtful; see the notes after them.", "structure": {"origin_choice": 2, "cell": {"a": 5.058, "c": 7.921}, "sites": [["Ba", "2c", 0.25, 0.25, 0.3632], ["Ca", "2a", 0.75, 0.25, 0], ["Si", "2c", 0.25, 0.25, 0.7825]], "relaxed_in": "r²SCAN", "starting_structure": "a calculated one from the Alexandria database"}, "values": {"net_doping_per_cm3": [1e+18, 1e+19, 1e+20, 1e+21], "seebeck_coefficient_microvolt_per_K": {"300 K": [-326, -149, -47, null], "600 K": [-356, -236, -93, null], "900 K": [-205, -244, -133, null]}, "seebeck_coefficient_with_scattering_by_density_of_states_microvolt_per_K": {"300 K": [-266, -96, -7, null], "600 K": [-332, -168, -29, null], "900 K": [-251, -201, -59, null]}, "seebeck_coefficient_by_axis_microvolt_per_K": {"a": {"300 K": [-326, -148, -48, null], "600 K": [-359, -236, -95, null], "900 K": [-219, -249, -135, null]}, "c": {"300 K": [-332, -153, -34, null], "600 K": [-307, -228, -57, null], "900 K": [-20, -161, -87, null]}}, "conductivity_over_relaxation_time_1e18_per_ohm_m_s": {"300 K": [0.13, 1.2, 8.2, null], "600 K": [0.14, 1.0, 7.6, null], "900 K": [0.64, 1.1, 6.9, null]}, "conductivity_over_relaxation_time_by_axis_1e18_per_ohm_m_s": {"a": {"300 K": [0.18, 1.7, 12, null], "600 K": [0.2, 1.4, 11, null], "900 K": [0.89, 1.6, 9.9, null]}, "c": {"300 K": [0.023, 0.21, 1.5, null], "600 K": [0.026, 0.18, 1.2, null], "900 K": [0.13, 0.19, 0.97, null]}}, "undoped_seebeck_coefficient_microvolt_per_K": {"300 K": -552, "600 K": -282, "900 K": -192}, "undoped_seebeck_coefficient_with_scattering_by_density_of_states_microvolt_per_K": {"300 K": -748, "600 K": -384, "900 K": -256}, "undoped_seebeck_coefficient_by_axis_microvolt_per_K": {"a": {"300 K": -566, "600 K": -292, "900 K": -207}, "c": {"300 K": -358, "600 K": -144, "900 K": 9}}, "undoped_conductivity_over_relaxation_time_1e18_per_ohm_m_s": {"300 K": 0.00037, "600 K": 0.08, "900 K": 0.6}, "undoped_conductivity_over_relaxation_time_by_axis_1e18_per_ohm_m_s": {"a": {"300 K": 0.00052, "600 K": 0.11, "900 K": 0.84}, "c": {"300 K": 7.2e-05, "600 K": 0.016, "900 K": 0.12}}, "undoped_carriers_of_each_sign_per_cm3": {"300 K": 2400000000000000.0, "600 K": 6.3e+17, "900 K": 5.8e+18}, "fermi_level_above_the_conduction_band_bottom_eV": {"300 K": [-0.03, 0.05, 0.22, null], "600 K": [-0.11, 0.0, 0.2, null], "900 K": [-0.11, -0.05, 0.17, null]}, "conductivity_mass_in_electron_masses": {"300 K": [0.22, 0.23, 0.34, null], "600 K": [0.26, 0.28, 0.37, null], "900 K": [0.32, 0.33, 0.41, null]}, "seebeck_mass_in_electron_masses": {"300 K": [0.27, 0.28, 0.34, null], "600 K": [0.3, 0.3, 0.36, null], "900 K": [0.33, 0.33, 0.37, null]}, "highest_power_factor_over_relaxation_time_1e10_W_per_m_K2_s": {"300 K": 2.7, "600 K": 7.1, "900 K": 12}, "doping_at_that_power_factor_per_cm3": {"300 K": 1e+19, "600 K": 4e+19, "900 K": 9e+19}, "seebeck_coefficient_at_that_power_factor_microvolt_per_K": {"300 K": -136, "600 K": -138, "900 K": -141}, "gap_of_these_bands_eV": 0.44}, "ground_state": {"method": "r²SCAN", "program": "dft", "energy_above_hull_meV_per_atom": 0, "magnetic_order": "none"}, "notes_on_the_results": {"notes": ["The bands are r²SCAN's, corrected by a fit to HSE06's own levels at 58 k-points. Near the edges the fit misses a point that is left out of it by about 5 meV, on average.", "The bands have a gap of 0.44 eV, against a gap of 0.19 eV in r²SCAN with spin–orbit coupling.", "Within 0.3 eV of their bottom, the conduction bands have minima at Γ (one valley).", "The undoped crystal's own electrons and holes change the coefficient by 10 μV/K or more up to 10¹⁸ per cm³ at 600 K and up to 10¹⁹ at 900 K, and the second set's often at heavier doping and lower temperature too. Those values hang on the gap, and on giving electrons and holes the same relaxation time.", "A null Seebeck coefficient at one doping is where the Fermi level would lie over 0.5 eV beyond the gap, which wasn't calculated.", "The remaining notes are on the crystal's structure and ground state.", "In r²SCAN, a gap as narrow as this crystal's is often half the real one, or less."]}, "run_times": {"this_property": ["r²SCAN+SOC single point with band energies, 3 runs (6 atoms, 96 k-points): from 5 s (bands at 30 k-points) to 10 s (bands at 57 k-points) on 16 vCPUs (AMD EPYC), summing to 21 s.", "r²SCAN+SOC single point with band energies, 5 runs (6 atoms, 96 k-points): from 14 s (bands at 11 k-points) to 33 s (bands at 10 k-points) on 4 vCPUs (Intel Xeon), summing to 1.7 min.", "Gaussian-process model of a hybrid's correction to the bands, 3 runs: 1 s each on 4 vCPUs, summing to 3 s.", "HSE06+SOC single point with band energies, 2 runs (6 atoms, 32 k-points, light settings): 47 s (bands at 20 k-points) and 76 s (bands at 28 k-points) on 16 vCPUs (AMD EPYC).", "BoltzTraP2, band interpolation and Boltzmann transport (6 atoms, 9 bands, 126 irreducible k-points): 6 s on 4 vCPUs (Intel Xeon).", "BoltzTraP2, band interpolation and search for valleys (6 atoms, 9 bands, 126 irreducible k-points): 5 s on 4 vCPUs (Intel Xeon).", "Together these used 46 vCPU-minutes."]}}